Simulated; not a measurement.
{"formula": "V2O3F", "space_group": "Amm2", "property": "refractive index and optical absorption", "method": {"name": "r²SCAN+U by independent particles, moved to HSE06's gap, without excitons, local fields, phonons or spin–orbit coupling", "program": "dft", "known_error": "We have no test on magnets, and in our tests on 54 other crystals with direct gaps over 1.2 eV, it missed the refractive index measured below the gap by 3% on average."}, "notes": ["HSE06 can hold up moments and open a false gap in a compound that is really a metal, as many with one d electron or a mixed valence are.", "The onsets share the error of HSE06's gap. In our tests on seven magnetic oxides of Ti or V, HSE06's gap was 0.9 to 2.2 eV wider than the measured one.", "Coordinates of k are in the reciprocal axes of the conventional cell.", "The remaining notes are on the crystal's structure and ground state.", "In our tests on oxides, the gap in r²SCAN with a U missed measured ones by 0.5 eV on average, and was about as often too wide as too narrow.", "r²SCAN+U can choose the wrong magnetic order, or give one to a crystal that really has none."], "caution": "Some of these results are doubtful; see the notes after them.", "values": {"refractive_index_at_long_wavelengths": 2.5, "electronic_permittivity": 6.27, "refractive_index_at_589_nm": 3.36, "refractive_index_at_589_nm_by_polarisation": {"along a": 3.37, "along b": 3.63, "along c": 3.07}, "birefringence_at_long_wavelengths": 0.212, "birefringence_at_589_nm": 0.56, "abbe_number": null, "onset_of_direct_absorption_at_1_per_μm_eV": 2.07, "onset_above_band_gap_eV": 0.07, "onset_of_direct_absorption_at_10_per_μm_eV": 2.2, "direct_absorption_at_589_nm_per_μm": 2.9, "efficiency_of_an_ideal_solar_cell_0.5_μm_thick_by_direct_absorption_percent": 20.5}, "structure": {"cell": {"a": 14.87, "b": 6.286, "c": 6.759}, "sites": [["V", "2a", 0, 0, 0], ["V", "2b", 0.5, 0, 0.4555], ["V", "4c", 0.1004, 0, 0.4505], ["V", "4c", 0.1997, 0, 0.9047], ["V", "4c", 0.3004, 0, 0.4555], ["V", "4c", 0.3999, 0, 0.9079], ["O", "2a", 0, 0, 0.2557], ["O", "4c", 0.2008, 0, 0.647], ["O", "4c", 0.4002, 0, 0.648], ["O", "4e", 0.5, 0.194, 0.9498], ["O", "8f", 0.0998, 0.1937, 0.9515], ["O", "8f", 0.2996, 0.194, 0.9492], ["F", "2a", 0, 0, 0.6481], ["F", "4c", 0.1994, 0, 0.252], ["F", "4c", 0.3999, 0, 0.2508]], "relaxed_in": "r²SCAN+U (U = 1 eV on V)", "starting_structure": "a calculated one from the Materials Project"}, "ground_state": {"method": "r²SCAN+U", "program": "dft", "energy_above_hull_meV_per_atom": 3, "magnetic_order": "ferromagnetic"}, "notes_on_the_results": {"notes": ["Every transition is moved up by 1.31 eV, which makes the least direct gap 2.05 eV, as in HSE06. The band gap in HSE06 is 2.00 eV, and without phonons nothing is absorbed between the two.", "The transition across r²SCAN+U's least direct gap, at the zone-boundary point k = (0.5, 0.5, 0.5), is forbidden or nearly so: its Kane energy 2|p|²/m is under 0.01 eV. The first transition at that point whose mean Kane energy is 1 eV or more lies 2.39 eV higher.", "The polarisations' onsets lie close together: their spread, from where one reaches 1 per μm to where all do, is 0.02 eV.", "Up to 9 eV, the mean ε₂, smoothed by 0.1 eV, has peaks of 7.2 at 2.6 eV, 5.0 at 5.7 eV and 5.0 at 6.3 eV.", "Light of 589 nm lies above the direct gap, so the index there is the real part of a complex one, which we haven't tested and which can change fast with the wavelength. The mean index rises by 0.0611 from 656 to 486 nm, for an Abbe number of 38.9, which doesn't count, since the crystal absorbs at or near those wavelengths.", "Sunlight (AM1.5G) offers 14.6 mA/cm² above the band gap of 2.00 eV, of which a film 500 nm thick on a mirror, with no reflection at its front, absorbs 13.1 by direct transitions. With only the radiative loss of a perfect absorber with that gap, a film's efficiency would be 20.5%. That is as uncertain as the absorption near the edge.", "The shift exceeds the gap that it corrects, so the strength of the absorption near the edge is uncertain. Where that absorption is strong, the index is uncertain too, even at long wavelengths. In a magnet one shift for all transitions is crude, and those within an ion's own shell, which colour many such crystals, are missing."]}, "run_times": {"this_property": ["HSE06 single point with band energies (30 atoms, 30 k-points, bands at 10 k-points, spin-polarised): 3.0 min on 16 vCPUs (Intel Xeon).", "r²SCAN+U single point with independent-particle optics (30 atoms, 128 k-points, 261 bands, k·p interpolation between the k-points, spin-polarised): 3.3 min on 16 vCPUs (Intel Xeon).", "r²SCAN+U single point with independent-particle optics (30 atoms, 128 k-points, 1 k-point for the optics, 87 empty bands, spin-polarised): 92 s on 16 vCPUs (AMD EPYC).", "Together these used 2.1 vCPU-hours."]}}